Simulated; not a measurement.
{"formula": "Cs2GeI2Br2", "space_group": "I4/mmm", "property": "relaxed structure and formation energy", "method": {"name": "r²SCAN+rVV10", "program": "dft"}, "notes": ["A learned potential took the relaxation's first steps, and DFT finished it. No distortion of lower symmetry was looked for, except any that an order of spins or orbitals brings, so the crystal may be unstable against one.", "The values with spin–orbit coupling rest on a further run, with no atom moved. All the others leave it out.", "The hull is built from a list of measured and predicted phases of these elements, in the same method. Most of those were relaxed by a learned potential and then loosely by DFT, which in a few left the potential's cell as it was.", "With spin–orbit coupling a gap in r²SCAN+rVV10 is usually too narrow, so it needn't be nearer the real one than the gap without."], "caution": "Some of these results are doubtful; see the notes after them.", "structure": {"cell": {"a": 5.804, "c": 17.947}, "sites": [["Cs", "4e", 0, 0, 0.3535], ["Ge", "2a", 0, 0, 0], ["I", "4c", 0, 0.5, 0], ["Br", "4e", 0, 0, 0.1568]], "relaxed_in": "r²SCAN+rVV10", "before_relaxation": {"source": "a calculated one from the Open Quantum Materials Database", "space_group": "I4/mmm", "cell": {"a": 5.931, "c": 18.165}, "sites": [["Cs", "4e", 0, 0, 0.3527], ["Ge", "2a", 0, 0, 0], ["I", "4c", 0, 0.5, 0], ["Br", "4e", 0, 0, 0.1561]]}}, "values": {"formation_energy_eV_per_atom": -1.279, "energy_above_hull_meV_per_atom": 54, "cohesive_energy_eV_per_atom": 2.92, "band_gap_eV": 1.0, "gap_is_direct": true, "least_direct_gap_eV": 1.0, "density_g_per_cm3": 4.13, "volume_Å3_per_atom": 43.18, "magnetic_order": "none", "formation_energy_with_spin_orbit_eV_per_atom": -1.27, "band_gap_with_spin_orbit_eV": 0.88, "least_direct_gap_with_spin_orbit_eV": 0.88, "dimensions_of_bonding": 3, "is_polar": false, "nearest_neighbours_Å": {"Ge–Br": 2.81, "Ge–I": 2.9, "Cs–Br": 3.53}, "neighbours": {"Cs": "5 Br (1 at 3.53 and 4 at 4.11 Å) and 4 I at 3.92 Å", "Ge": "2 Br at 2.81 Å and 4 I at 2.90 Å [GeBr₂I₄ octahedron]", "I": "2 Ge at 2.90 Å (180° apart) and 4 Cs at 3.92 Å", "Br": "1 Ge at 2.81 Å and 5 Cs (1 at 3.53 and 4 at 4.11 Å)"}, "lowest_mixture_of_other_formulas": [{"formula": "CsGeI3", "space_group": "R3m", "share_of_atoms": 0.476, "formation_energy_eV_per_atom": -0.933, "structure_is_from": "the Materials Project"}, {"formula": "CsBr", "space_group": "Pm-3m", "share_of_atoms": 0.286, "formation_energy_eV_per_atom": -2.06, "structure_is_from": "the Materials Project"}, {"formula": "CsGeBr3", "space_group": "R3m", "share_of_atoms": 0.238, "formation_energy_eV_per_atom": -1.239, "structure_is_from": "the Materials Project"}], "energy_above_that_mixture_meV_per_atom": 49}, "notes_on_the_results": {"notes": ["Through its 4 I and 2 Br, Ge shares corners with 4 Ge (Ge–I–Ge 180°). That count leaves out Cs.", "The formation energy is relative to bcc Cs, diamond Ge, solid I₂ and solid Br₂.", "The crystal lies 54 meV per atom above another structure of this formula, one from our own calculations in space group I4/mmm too but with its atoms arranged differently. That structure has a formation energy of −1.333 eV per atom and 40.9 Å³ per atom, and is listed with 7 atoms in its primitive cell. On its own mesh of k-points, that structure's gap is 1.9 eV in r²SCAN+rVV10.", "No moments survive from a start with parallel spins.", "The band gap is direct, at the zone-boundary point k = (0.5, 0.5, 0). Here k is in the reciprocal axes of the conventional cell.", "At its size, the gap in r²SCAN+rVV10 is typically 20 to 40% too narrow, by our tests, and can be under half the real one."], "on_the_method": {"known_error": "On compounds with a large volume per atom in our tests, it missed measured formation enthalpies by 0.06 eV per atom and volumes by 1.7% on average. Its competing phases and elements may have used any of our builds. Put on one zero, their energies agreed within 0.13 meV per atom in nine of ten, but about one magnetic run in fifty ended in another state."}}, "run_times": {"relaxation_and_ground_state": ["The learned potential PET-MAD, first guess at the structure, which DFT may not use (7 atoms): 14 s on 4 vCPUs (AMD EPYC).", "r²SCAN+rVV10 single point, 2 runs (7 atoms, 32 k-points): 13 s and 22 s (spin-polarised) on 4 vCPUs (Intel Xeon).", "r²SCAN+rVV10 relaxation (7 atoms, 32 k-points, 5 steps): 18 s on 4 vCPUs (Intel Xeon).", "r²SCAN+rVV10 relaxation (7 atoms, 147 k-points, 6 steps): 11 s on 16 vCPUs (Intel Xeon).", "r²SCAN+rVV10 single point with band energies, 2 runs (7 atoms, 32 k-points): 16 s (bands at 13 k-points) and 23 s (bands at 41 k-points) on 4 vCPUs (Intel Xeon).", "r²SCAN+rVV10+SOC single point with band energies, 2 runs (7 atoms, 32 k-points): 10 s (bands at 9 k-points) and 12 s (with a search for the band edges over many further k-points) on 16 vCPUs (Intel Xeon).", "Together these used 16 vCPU-minutes."]}}